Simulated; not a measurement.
{"formula": "MgSn2Bi", "space_group": "P2_1/m", "property": "orbital make-up of the electronic states", "method": {"name": "r²SCAN+rVV10, with Löwdin's projections of the states", "program": "our DFT code", "known_error": "In our tests on 61 crystals, our DFT code and VASP agreed within 0.05 eV on a centre and 1 point on a share nine times in ten, but another choice of orbitals often changes a share by 10 to 60% of itself, and typically moves a centre by 0.1 eV, or by 0.3 for an early metal's d and 0.7 for a metal's p."}, "notes": ["Our DFT code projects the states on free atoms' orbitals, made orthogonal by Löwdin's method, and our own script averages over energy, so counts and shares are approximate.", "A shell's centre is the mean energy of the middle 80% of its filled states, over all its element's atoms, and its marks are the means around their 10% and 90% points. Its count includes its share of the bonds, so a formally empty shell has one too.", "Energies are from the Fermi level, and states are counted down to −17 eV. A shell may have gaps between its marks, so its centre is a mean and needn't be a level. Weight in a distant band can pull a mark far out, and the centre too.", "Densities of states are of both spins, and are converged to about 5%, except beside narrow peaks and in dips. Those at the Fermi level are averaged over about 0.1 eV, so beside a steep edge they take in its tail.", "The rest of the states lies in shells that aren't named, such as most elements' outer s, or in no orbital, as between the atoms. Most metals' empty p shells aren't projected on, so their neighbours' counts and shares take in part of that weight.", "These states are calculated without spin–orbit coupling, which would split Bi 6p and Sn 5p."], "structure": {"cell": {"a": 4.511, "b": 4.269, "c": 11.276, "beta": 90.48}, "sites": [["Mg", "2e", 0.1027, 0.25, 0.3735], ["Sn", "2e", 0.1002, 0.25, 0.8666], ["Sn", "2e", 0.3905, 0.25, 0.1132], ["Bi", "2e", 0.386, 0.25, 0.6245]], "relaxed_in": "r²SCAN+rVV10", "starting_structure": "a calculated one from the Alexandria database"}, "values": {"filled_shells": {"Sn 5s": {"electrons_per_atom": 1.6, "centre_eV": -6.93, "lower_mark_eV": -10.2, "upper_mark_eV": -2.2}, "Sn 5p": {"electrons_per_atom": 2.5, "centre_eV": null, "lower_mark_eV": null, "upper_mark_eV": -0.7}, "Bi 6s": {"electrons_per_atom": 1.9, "centre_eV": -11.04, "lower_mark_eV": -12.0, "upper_mark_eV": -6.4}, "Bi 6p": {"electrons_per_atom": 4.0, "centre_eV": -2.62, "lower_mark_eV": -5.3, "upper_mark_eV": -0.8}}, "states_at_the_fermi_level_per_eV_per_atom": 0.34, "mean_states_per_eV_per_atom_in_ranges_from_the_fermi_level": {"−1.5 to 0 eV": 0.45, "−0.3 to 0 eV": 0.3, "0 to 0.3 eV": 0.41, "0 to 1.5 eV": 0.44}, "shares_at_the_fermi_level_percent": {"Sn 5p": 51, "Bi 6p": 24, "Sn 5s": 11, "Bi 6s": 2, "the rest": 14}, "states_at_the_fermi_level_per_eV_per_atom_of_its_element": {"Sn 5s": 0.072, "Sn 5p": 0.35, "Bi 6s": 0.021, "Bi 6p": 0.32}}, "ground_state": {"method": "r²SCAN+rVV10", "program": "our DFT code", "energy_above_hull_meV_per_atom": 110, "magnetic_order": "none"}, "notes_on_the_results": {"notes": ["Part of Sn 5p lies far down, among the s bands, which pull its lower mark down to −8.6 eV, and can pull its centre too, which comes out at −3.34 eV, so neither is given as a value.", "Within 1.5 eV of the Fermi level the density of states, per eV and atom and averaged over about 0.1 eV, is highest (0.61) at −1.15 eV. Within 1.5 eV of the Fermi level it is lowest (0.30) at −0.20 eV."]}, "run_times": {"this_property": ["Our DFT code, r²SCAN+rVV10 single point with density of states (8 atoms, 256 k-points, 1,350-point k-mesh for the density of states): 31 s on 16 vCPUs (AMD EPYC)."]}}